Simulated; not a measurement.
{"formula": "Ta2Si", "space_group": "Pnma", "property": "relaxed structure and formation energy", "method": {"name": "r²SCAN", "program": "our DFT code", "known_error": "On alloys and other crystals with few anions or none in our tests, it missed measured formation enthalpies by 0.05 eV per atom and volumes by 1.5% on average. Its competing phases and elements may have used one too. Put on one zero, their energies agreed within 0.13 meV per atom in nine of ten, but about one magnetic run in fifty ended in another state."}, "notes": ["A learned potential took the relaxation's first steps, and DFT finished it. No distortion of lower symmetry was looked for, except any that an order of spins or orbitals brings, so the crystal may be unstable against one.", "The values with spin–orbit coupling rest on a further run, with no atom moved. All the others leave it out. In our tests on six compounds, our DFT code and VASP differed by 0.01 eV per atom on average in the coupling's effect on the formation energy.", "The hull is built from a list of measured and predicted phases of these elements, in the same method. Most of those were relaxed by a learned potential and then loosely by DFT, which in a few left the potential's cell as it was.", "In our tests the cohesive energies of 22 transition metals missed by 0.4 eV per atom on average, and a compound carries its elements' errors in proportion.", "The states at the Fermi level are averaged over about 0.1 eV.", "A label such as Ta1 counts that element's sites, in the structure's order.", "The formation energy is relative to bcc Ta and diamond Si."], "values": {"formation_energy_eV_per_atom": -0.582, "energy_above_hull_meV_per_atom": 29, "cohesive_energy_eV_per_atom": 7.44, "band_gap_eV": 0.0, "states_at_fermi_level_per_eV_per_atom": 0.31, "unenhanced_sommerfeld_coefficient_mJ_per_K2_per_mol_of_atoms": 0.73, "density_g_per_cm3": 13.3, "volume_Å3_per_atom": 16.23, "magnetic_order": "none", "formation_energy_with_spin_orbit_eV_per_atom": -0.594, "band_gap_with_spin_orbit_eV": 0.0, "states_at_fermi_level_with_spin_orbit_per_eV_per_atom": 0.28, "dimensions_of_bonding": 3, "is_polar": false, "nearest_neighbours_Å": {"Ta–Si": 2.54}, "neighbours": {"Ta1": "5 Si (2 at 2.64, 2 at 2.73 and 1 at 2.95 Å) and 10 Ta at 2.91 to 3.49 Å", "Ta2": "4 Si (2 at 2.54, 1 at 2.57 and 1 at 2.69 Å) and 10 Ta at 2.77 to 3.49 Å", "Si": "9 Ta at 2.54 to 2.95 Å"}, "shortest_distances_of_other_pairs_Å": {"Si–Si": 3.49}, "lowest_mixture_of_other_formulas": [{"formula": "Ta5Si3", "space_group": "I4/mcm", "share_of_atoms": 0.667, "formation_energy_eV_per_atom": -0.669, "structure_is_from": "the Materials Project"}, {"formula": "Ta3Si", "space_group": "P4_2/n", "share_of_atoms": 0.333, "formation_energy_eV_per_atom": -0.482, "structure_is_from": "the Materials Project"}], "energy_above_that_mixture_meV_per_atom": 24}, "measured": ["Measured on Ta2Si (I4/mcm): band gap 0 eV (metallic, no gap).", "Measured on Ta2Si (tetragonal, I4/mcm): density 13.54 g/cm³ (X-ray density).", "Measured on Ta2Si (tetragonal, I4/mcm): density 13.54 g/cm³ (theoretical density).", "Measured on Ta2Si (I4/mcm): formation enthalpy -125.6 kJ/mol (298 K).", "Measured on Ta2Si (tetragonal, I4/mcm): formation enthalpy -126.4 kJ/mol, or -0.4367 eV/atom.", "Measured on Ta2Si (I4/mcm): formation enthalpy -127 kJ/mol, or -0.438 eV/atom (298 K)."], "structure": {"cell": {"a": 6.729, "b": 3.488, "c": 8.297}, "sites": [["Ta", "4c", 0.039, 0.25, 0.1689], ["Ta", "4c", 0.1404, 0.25, 0.5628], ["Si", "4c", 0.2528, 0.25, 0.8582]], "relaxed_in": "r²SCAN", "before_relaxation": {"source": "a calculated one from the Open Quantum Materials Database", "space_group": "Pnma", "cell": {"a": 6.768, "b": 3.501, "c": 8.34}, "sites": [["Ta", "4c", 0.0389, 0.25, 0.169], ["Ta", "4c", 0.1403, 0.25, 0.563], ["Si", "4c", 0.2529, 0.25, 0.8583]]}}, "notes_on_the_results": {"notes": ["The crystal lies 29 meV per atom above another structure of this formula, one from the Materials Project in space group I4/mcm. That structure has a formation energy of −0.611 eV per atom and 16.0 Å³ per atom, and is listed with 6 atoms in its primitive cell. On its own mesh of k-points, that structure's gap is zero in r²SCAN. The Materials Project or the COD lists a sample in that space group.", "No lower state came from starting with parallel spins."]}, "run_times": {"relaxation_and_ground_state": ["The learned potential PET-MAD, first guess at the structure, which DFT may not use (12 atoms): 10 s on 4 vCPUs (Intel Xeon).", "Our DFT code, r²SCAN single point, 5 runs (12 atoms): from 10 s (168 k-points, light settings) to 23 s (420 k-points) on 4 vCPUs (AMD EPYC), summing to 86 s.", "Our DFT code, r²SCAN relaxation, 2 runs (12 atoms): 12 s (192 k-points, 6 steps) and 23 s (420 k-points, 5 steps) on 16 vCPUs.", "Our DFT code, r²SCAN single point with band energies (12 atoms, 240 k-points, bands at 226 k-points): 17 s on 16 vCPUs (AMD EPYC).", "Our DFT code, r²SCAN single point with density of states (12 atoms, 108 k-points, 864-point k-mesh for the density of states): 13 s on 16 vCPUs (Intel Xeon).", "Our DFT code, r²SCAN+SOC single point with density of states (12 atoms, 108 k-points, 864-point k-mesh for the density of states): 23 s on 16 vCPUs (AMD EPYC).", "Together these used 30 vCPU-minutes."]}}